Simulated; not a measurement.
{"formula": "K4Nb6O17", "space_group": "Pnma", "property": "relaxed structure and ground state", "method": {"name": "r²SCAN+D3", "program": "dft", "in_general": "The crystal is relaxed with density functional theory in a plane-wave PAW code, using r²SCAN+D3, with spin. That is r²SCAN, a meta-GGA functional, with the D3(BJ) correction for dispersion forces. DFT starts from a learned potential's guess (PET-MAD or PET-OMat) where that lies near the starting structure, and from the starting structure too where the guess goes far. A few collinear magnetic orders are tried wherever a moment survives, and the relaxation keeps the starting symmetry unless such an order lowers it. All this is at 0 K, for perfectly ordered crystals, without zero-point energy, spin–orbit coupling or a Hubbard U. D3 adds an attraction between pairs of atoms, whose strength goes by their elements and their numbers of neighbours. It is used with Becke–Johnson damping and without its three-body term. D4 has one, but its pair terms differ too, since they depend on charges and have other fitted numbers. In the binding between layers, chains or molecules, that difference outweighed the triples in about half of 38 crystals that we compared. For some elements the pairs' strength can change abruptly with the number of neighbours, which put steps of up to 75 meV per atom in the energies of their measured crystals as we scaled the cells. Such steps turned up with Cr, Mn, Fe, Co, Ni, Ge, Mo, Tc, Ru, Pd, In, Sn, W, Re, Tl and Pb, though seldom with some of them."}, "structure": {"cell": {"a": 32.754, "b": 7.813, "c": 6.473}, "sites": [["K", "4c", 0.0201, 0.25, 0.2167], ["K", "4c", 0.0847, 0.25, 0.6648], ["K", "4c", 0.2172, 0.25, 0.3558], ["K", "4c", 0.2805, 0.25, 0.8522], ["Nb", "4c", 0.4052, 0.25, 0.3614], ["Nb", "4c", 0.4522, 0.25, 0.8183], ["Nb", "8d", 0.1258, 0.0068, 0.2385], ["Nb", "8d", 0.1754, 0.0022, 0.7956], ["O", "4c", 0.0049, 0.25, 0.6246], ["O", "4c", 0.1197, 0.25, 0.2144], ["O", "4c", 0.1702, 0.25, 0.7783], ["O", "4c", 0.342, 0.25, 0.2853], ["O", "4c", 0.3806, 0.25, 0.699], ["O", "4c", 0.43, 0.25, 0.1094], ["O", "4c", 0.4553, 0.25, 0.5141], ["O", "8d", 0.0675, 0.5117, 0.3101], ["O", "8d", 0.1086, 0.512, 0.9132], ["O", "8d", 0.1489, 0.0041, 0.4993], ["O", "8d", 0.1799, 0.5027, 0.0945], ["O", "8d", 0.2265, 0.5245, 0.7101]], "relaxed_in": "r²SCAN+D3", "starting_structure": "a measured one from the Crystallography Open Database", "before_relaxation": {"space_group": "Pna2_1", "cell": {"a": 33.21, "b": 6.46, "c": 7.83}, "sites": [["K", "4a", 0.0214, 0.2052, 0], ["K", "4a", 0.0819, 0.6661, 0.0043], ["K", "4a", 0.2177, 0.3547, 0.0033], ["K", "4a", 0.2209, 0.3489, 0.5058], ["Nb", "4a", 0.0499, 0.3198, 0.4928], ["Nb", "4a", 0.0954, 0.8631, 0.4925], ["Nb", "4a", 0.1252, 0.2442, 0.7553], ["Nb", "4a", 0.1272, 0.2325, 0.2395], ["Nb", "4a", 0.1741, 0.7941, 0.2464], ["Nb", "4a", 0.1741, 0.7983, 0.7542], ["O", "4a", 0.004, 0.6252, 0.9784], ["O", "4a", 0.0426, 0.017, 0.5188], ["O", "4a", 0.0683, 0.29, 0.24], ["O", "4a", 0.068, 0.3289, 0.7314], ["O", "4a", 0.0737, 0.6126, 0.4762], ["O", "4a", 0.1026, 0.9271, 0.2657], ["O", "4a", 0.1099, 0.9082, 0.7353], ["O", "4a", 0.1169, 0.2186, 0.9975], ["O", "4a", 0.1209, 0.1888, 0.4943], ["O", "4a", 0.1445, 0.5024, 0.7411], ["O", "4a", 0.1536, 0.4838, 0.2353], ["O", "4a", 0.1561, 0.777, 0.5152], ["O", "4a", 0.1676, 0.7673, 0.0042], ["O", "4a", 0.1783, 0.0952, 0.7489], ["O", "4a", 0.1902, 0.0843, 0.2451], ["O", "4a", 0.2219, 0.7217, 0.7111], ["O", "4a", 0.2279, 0.7214, 0.268]]}}, "values": {"volume_Å3_per_atom": 15.34, "density_g_per_cm3": 3.95, "formation_energy_eV_per_atom": -2.812, "band_gap_eV": 3.33, "least_direct_gap_eV": 3.33, "magnetic_order": "none"}, "measured": ["The calculation began from the structure of COD 1001842 (Gasperin and Bihan, Journal of Solid State Chemistry, 1982, doi:10.1016/0022-4596(82)90251-1)."], "notes_on_the_results": {"notes": ["Relaxed K₄Nb₆O₁₇: space group Pnma, 108 atoms in the primitive cell, 15.34 Å³ per atom, 3.95 g/cm³", "The crystal began in space group Pna2_1 with 108 atoms in the primitive cell, and ended within 0.03 Å of this higher symmetry.", "Neighbours: K1 has 5 O (4 at 2.60 to 2.69 and 1 at 3.16 Å) [1 more O at 3.26 Å]. K2 has 9 O at 2.63 to 3.13 Å [1 more O at 3.74 Å]. K3 has 9 O at 2.72 to 3.15 Å [1 more O at 3.32 Å]. K4 has 10 O at 2.86 to 3.45 Å [1 more O at 3.64 Å]. Nb1 and Nb3 have 6 O at 1.82 to 2.33 Å [NbO₆ octahedron, uneven bonds, angles 76 to 105°]. Nb2 has 6 O (5 at 1.76 to 2.02 and 1 at 2.47 Å) [NbO₆ octahedron, uneven bonds, angles 71 to 109°]. Nb4 has 6 O at 1.77 to 2.32 Å [NbO₆ octahedron, uneven bonds, angles 73 to 104°]. O1 has 1 Nb at 1.76 Å and 2 K at 2.63 and 2.69 Å. O2 and O6 have 2 Nb at 1.82 to 2.02 Å (165 to 175° apart) and 1 K at 3.13 to 3.16 Å. O3 has 2 Nb at 1.95 Å (168° apart) and 2 K at 2.90 and 3.14 Å. O4 has 3 Nb (2 at 2.05 and 1 at 2.13 Å). O5 has 4 Nb (2 at 2.03, 1 at 2.33 and 1 at 2.47 Å, the nearest two 161° apart) and 1 K at 3.43 Å. O7 has 2 Nb at 1.91 and 1.97 Å (118° apart) and 1 K at 2.60 Å. O8 has 2 Nb at 1.97 Å (113° apart) and 2 K at 2.64 and 3.13 Å. O9 has 3 Nb (1 at 1.94, 1 at 2.19 and 1 at 2.32 Å) and 1 K at 2.72 Å. O10 has 2 Nb at 1.85 and 2.11 Å (180° apart) and 3 K (1 at 3.04, 1 at 3.09 and 1 at 3.19 Å). O11 has 2 Nb at 1.94 and 2.00 Å (113° apart) and 2 K at 2.86 and 2.87 Å. O12 has 1 Nb at 1.77 Å and 4 K at 2.72 to 3.15 Å. The shortest Nb–Nb distance is 3.29 Å, K–K 3.59 Å and K–Nb 3.61 Å.", "DFT ends in this structure both from the starting structure and from a learned potential's guess.", "Formation energy: −2.812 eV per atom, from bcc K (space group Im-3m), bcc Nb (space group Im-3m) and O₂ molecules.", "Magnetism: no moments survive from a start with parallel spins.", "Band gap (r²SCAN+D3): 3.33 eV, direct, at Γ. The valence bands are as high at a point near k = (0, 0, 0.17), to within 0.01 eV. Here k is in the reciprocal axes of the conventional cell."]}, "run_times": {"this_calculation": ["The learned potential PET-MAD, first guess at the structure, which DFT may not use (108 atoms): 39 s on 4 vCPUs (AMD EPYC).", "r²SCAN+D3 single point, 2 runs (108 atoms, 12 k-points, spin-polarised): 2.5 to 5.1 min each on 16 vCPUs.", "r²SCAN+D3 relaxation, 3 runs (108 atoms): from 74 s (24 k-points, 2 steps) to 5.8 min (12 k-points, 13 steps) on 16 vCPUs, summing to 9.5 min.", "r²SCAN+D3 single point with band energies, 2 runs (108 atoms, 12 k-points): 84 s (bands at 17 k-points) and 4.4 min (bands at 26 k-points) on 16 vCPUs.", "s-dftd3, D3 dispersion energies at several volumes (108 atoms): 1 s on 4 vCPUs (AMD EPYC).", "Together these used 6.2 vCPU-hours."]}}